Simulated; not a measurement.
{"material": "amorphous SiO₂/largely crystalline HfO₂ with an oxide layer of Pa, at 3.6×10¹⁴ cations/cm²", "family": "thinner and thicker dipole layers between amorphous silica and largely crystalline hafnia", "design": {"dopant": "Pa", "codopant": null, "share": 50, "cations": 4}, "added_cations_1e14_per_cm2": {"Pa": 3.63}, "method": "Learned potentials made this structure. NEP89 quenched the two films, and PET-MAD relaxed them, and then, with every mass set to 25 u, melted the middle of the stack at 5000 K, held it at 3200 K for 4.5 ps, cooled it to 1400 K in 9 ps and then to 100 K, and relaxed it. r²SCAN at 500 eV (PAW, Γ point, dipole correction) then relaxed it for up to 12 steps, towards 0.12 eV/Å. Atoms tagged 0 stayed where the potentials put them, and those tagged 2 moved as one body. The undoped stacks' and crystalline oxides' values were calculated beforehand in the DFT code, with the same PAW files. A threshold shift is the vacuum step of a blank, which is the same stack with a layer of HfO₂, less this stack's. The blank's layer has as many cations as this one. What HSE06 adds to the blank is taken from a blank with eight. No cell was tested for whether bonds still join the silica to the hafnia.", "check_against_measurements": "At this dose the method failed its check. With La, Al and Y, mean shifts from the blank were 0.165 V off, where predicting no shift gives 0.166, though the three came out in the measured order. From the stack with no layer, which wasn't the check's zero, they were 0.05 V off. The measured values were interpolated or scaled from other doses, and the other elements and quantities are unchecked at this one. No measured shift was compared for Pa.", "limits": "There is no silicon channel, gate metal or fixed charge, and the layer was put at the interface by hand. The potentials have no explicit long-range electrostatics. PET-MAD's energies favour large dipoles more than r²SCAN's do, so it probably exaggerates differences between layers. The slab's free faces can set its gap. The melt's height is fixed by an assumed volume for each oxide, which the added thickness mostly repeats.", "note": "This is one small glass. Its step scatters from glass to glass by 0.6 to 1.2 V, depending on the layer, so only the mean of many is a prediction. A state's shares are as the DFT code divides it among the atoms, and another division would give other shares.", "zero_of_the_shifts": "The blank only adds HfO₂ to HfO₂, which should shift nothing, yet its vacuum step lies 0.21 ± 0.05 V from that of the stack with no layer, for an unknown cause. So the zero of these shifts is unsure by about that much, and those from the blank were mostly more negative than the measured ones.", "threshold_shift_of_all_cells_V": {"mean": -0.233, "standard_error": 0.067, "cells": 126, "mean_from_the_stack_with_no_layer": -0.027}, "r2SCAN": {"vacuum_step_hafnia_less_silica_eV": -1.449, "slab_gap_eV": 3.106, "highest_filled_state_shares": {"Si": 0.0, "O": 0.94, "Hf": 0.05, "Pa": 0.01}, "lowest_empty_state_shares": {"Si": 0.0, "O": 0.13, "Hf": 0.01, "Pa": 0.85}, "threshold_shift_V": 0.288, "largest_force_left_eV_per_angstrom": 0.116, "dopants": {"Pa": {"effective_coordination_number": 4.62, "oxygen_bond_angstrom": 2.143, "share_of_its_oxygens_on_Si": 0.21, "share_of_its_oxygens_on_Hf": 0.84}}, "Si_O_Si_bridges": 41, "oxygens_on_one_Si": 14, "O_O_bonds": 0}, "structure_from_the_learned_potentials": {"cell_angstrom": [10.5, 10.5, 28.0], "elements": "Si Si O O Si O O Si O Si Si Si O O O O Si Si O O O O Si O O O O O Si O Si O O O O O Si O Si O Si O O O O O O O O O Si O Si Si Si Si O Si O O O O O Si Si O O O O O O Si O Hf O Hf O O O O O O O O O Hf O Hf Hf O O O O O O Hf Hf O Hf Hf O O O O O O Hf Hf O Hf Hf Hf O O Hf O Hf O O Hf O Hf O O Hf Hf O Hf O O O O O O Hf O O O O Hf O Hf O O Pa O O O Pa O O O O Pa Pa O O O", "tags": "01100001000110100010110101011010010101101011100000010111000111101101010122212111112121121221121211112112222111212221222222221211222111221122111111111111111111", "positions_angstrom": [[4.136, 7.156, 6.281], [8.031, 9.169, 12.304], [7.712, 2.742, 11.166], [8.192, 3.64, 8.599], [0.783, 10.255, 5.933], [3.46, 0.611, 8.965], [5.888, 6.121, 8.499], [3.904, 6.688, 11.626], [10.328, 5.417, 7.878], [1.398, 2.364, 6.426], [1.23, 7.497, 5.852], [3.141, 5.742, 15.905], [7.866, 7.789, 11.423], [1.045, 3.868, 6.002], [2.558, 2.924, 9.936], [9.166, 0.664, 8.798], [3.33, 0.616, 7.357], [4.938, 7.411, 8.896], [2.372, 7.032, 12.049], [4.761, 0.127, 6.818], [5.875, 1.4, 12.614], [9.495, 5.047, 16.689], [5.347, 4.935, 7.477], [3.398, 0.883, 11.48], [4.253, 4.158, 8.386], [7.851, 0.046, 11.455], [7.31, 9.97, 7.034], [1.229, 6.272, 9.852], [8.964, 6.76, 10.823], [4.71, 5.647, 6.162], [8.612, 3.647, 10.153], [0.608, 2.029, 7.807], [0.932, 1.259, 5.297], [1.061, 0.776, 10.063], [3.703, 7.352, 7.84], [3.791, 5.232, 10.87], [5.804, 9.42, 7.102], [4.855, 2.992, 10.961], [8.944, 3.737, 15.776], [8.168, 1.87, 6.652], [10.442, 1.592, 9.22], [9.794, 10.191, 6.529], [6.847, 9.125, 13.455], [9.41, 9.107, 13.162], [4.793, 6.974, 12.944], [0.265, 6.257, 5.408], [1.03, 7.616, 7.481], [5.348, 8.243, 6.034], [2.071, 10.156, 6.951], [5.714, 8.797, 8.606], [7.937, 3.423, 7.026], [10.044, 2.885, 10.12], [8.584, 0.428, 7.276], [2.595, 1.287, 10.143], [3.884, 3.88, 9.983], [1.156, 6.114, 11.49], [6.418, 3.913, 6.849], [10.377, 4.962, 6.315], [2.784, 7.264, 5.424], [4.496, 7.588, 10.422], [1.24, 4.631, 12.102], [2.088, 5.783, 17.197], [6.844, 5.001, 18.035], [0.256, 6.779, 8.646], [7.457, 1.482, 12.138], [8.532, 5.198, 10.644], [2.973, 2.084, 6.728], [9.456, 7.396, 9.391], [0.846, 8.879, 5.082], [10.193, 6.734, 11.897], [8.918, 4.305, 6.071], [4.398, 1.973, 12.179], [3.591, 0.403, 22.854], [10.211, 7.401, 21.391], [6.077, 2.151, 21.091], [1.878, 8.746, 15.977], [6.075, 5.65, 21.098], [4.243, 7.46, 19.086], [0.433, 7.555, 15.12], [5.44, 1.951, 15.458], [10.029, 3.73, 14.552], [10.008, 7.352, 19.28], [0.826, 9.149, 21.098], [7.028, 7.596, 19.141], [0.824, 5.652, 21.104], [5.315, 8.092, 14.506], [8.536, 9.986, 15.363], [2.298, 2.152, 22.483], [6.531, 9.329, 18.366], [8.84, 3.9, 22.859], [8.8, 2.156, 20.895], [3.508, 2.464, 13.458], [10.158, 0.463, 19.299], [3.553, 2.158, 20.899], [8.156, 10.381, 18.113], [10.211, 3.901, 21.388], [2.862, 2.308, 18.887], [8.18, 1.472, 13.605], [1.463, 3.474, 13.701], [8.831, 1.886, 18.619], [6.076, 9.15, 21.095], [1.173, 2.398, 17.813], [8.869, 7.905, 17.09], [3.552, 9.149, 20.902], [3.589, 3.9, 22.857], [8.798, 5.65, 20.902], [2.297, 5.65, 22.487], [3.234, 9.393, 18.806], [2.328, 0.48, 19.361], [10.066, 9.209, 18.293], [2.297, 9.149, 22.486], [0.676, 4.214, 17.769], [8.84, 0.404, 22.849], [8.838, 7.401, 22.861], [7.546, 9.149, 22.483], [7.344, 3.743, 15.677], [10.214, 0.401, 21.382], [6.398, 3.9, 22.908], [3.548, 5.65, 20.901], [7.548, 2.152, 22.479], [3.588, 7.4, 22.856], [4.964, 0.402, 21.384], [6.401, 0.403, 22.909], [1.148, 3.899, 22.915], [3.625, 5.556, 18.755], [7.546, 5.65, 22.486], [1.544, 8.497, 18.015], [5.785, 3.419, 17.112], [1.151, 0.402, 22.909], [1.148, 7.403, 22.918], [6.398, 7.401, 22.911], [4.43, 5.151, 16.742], [5.048, 10.434, 19.132], [6.999, 7.021, 15.006], [4.96, 3.9, 21.383], [8.8, 9.147, 20.9], [3.893, 2.262, 17.189], [4.678, 3.879, 19.154], [0.826, 2.153, 21.095], [4.961, 7.399, 21.385], [1.69, 2.085, 15.302], [3.472, 1.087, 15.431], [6.094, 9.165, 16.444], [2.083, 4.275, 19.218], [6.792, 0.457, 15.12], [9.72, 3.888, 19.139], [3.293, 10.044, 16.81], [0.244, 10.022, 16.49], [0.037, 0.729, 14.629], [9.327, 2.365, 16.655], [6.943, 2.228, 18.149], [3.493, 7.325, 15.509], [4.71, 10.078, 14.498], [8.356, 6.099, 18.6], [8.923, 7.682, 14.959], [0.542, 1.718, 12.996], [2.502, 4.86, 14.758], [1.957, 10.135, 14.533]]}, "structure_after_r2SCAN": {"cell_angstrom": [10.5, 10.5, 28.0], "elements": "Si Si O O Si O O Si O Si Si Si O O O O Si Si O O O O Si O O O O O Si O Si O O O O O Si O Si O Si O O O O O O O O O Si O Si Si Si Si O Si O O O O O Si Si O O O O O O Si O Hf O Hf O O O O O O O O O Hf O Hf Hf O O O O O O Hf Hf O Hf Hf O O O O O O Hf Hf O Hf Hf Hf O O Hf O Hf O O Hf O Hf O O Hf Hf O Hf O O O O O O Hf O O O O Hf O Hf O O Pa O O O Pa O O O O Pa Pa O O O", "tags": "01100001000110100010110101011010010101101011100000010111000111101101010122212111112121121221121211112112222111212221222222221211222111221122111111111111111111", "positions_angstrom": [[4.136, 7.156, 6.281], [8.03, 9.234, 12.192], [7.715, 2.787, 11.151], [8.192, 3.64, 8.599], [0.783, 10.255, 5.933], [3.46, 0.611, 8.965], [5.888, 6.121, 8.499], [3.913, 6.64, 11.614], [10.328, 5.417, 7.878], [1.398, 2.364, 6.426], [1.23, 7.497, 5.852], [3.148, 5.696, 15.696], [7.882, 7.812, 11.388], [1.045, 3.868, 6.002], [2.551, 2.897, 9.96], [9.166, 0.664, 8.798], [3.33, 0.616, 7.357], [4.938, 7.411, 8.896], [2.391, 7.007, 12.064], [4.761, 0.127, 6.818], [5.896, 1.399, 12.561], [9.493, 4.932, 16.458], [5.347, 4.935, 7.477], [3.426, 0.825, 11.449], [4.253, 4.158, 8.386], [7.796, 0.075, 11.307], [7.31, 9.97, 7.034], [1.242, 6.321, 9.846], [8.98, 6.783, 10.797], [4.71, 5.647, 6.162], [8.639, 3.666, 10.138], [0.608, 2.029, 7.807], [0.932, 1.259, 5.297], [1.053, 0.74, 10.044], [3.703, 7.352, 7.84], [3.793, 5.18, 10.88], [5.804, 9.42, 7.102], [4.886, 2.937, 10.868], [8.941, 3.619, 15.556], [8.168, 1.87, 6.652], [10.445, 1.583, 9.214], [9.794, 10.191, 6.529], [6.887, 9.141, 13.364], [9.457, 9.276, 12.997], [4.846, 6.894, 12.895], [0.265, 6.257, 5.408], [1.03, 7.616, 7.481], [5.348, 8.243, 6.034], [2.071, 10.156, 6.951], [5.714, 8.797, 8.606], [7.937, 3.423, 7.026], [10.056, 2.881, 10.11], [8.584, 0.428, 7.276], [2.583, 1.254, 10.143], [3.879, 3.852, 9.963], [1.153, 6.146, 11.471], [6.418, 3.913, 6.849], [10.377, 4.962, 6.315], [2.784, 7.264, 5.424], [4.471, 7.562, 10.412], [1.179, 4.637, 11.989], [2.1, 5.713, 16.984], [6.906, 4.825, 17.818], [0.256, 6.779, 8.646], [7.458, 1.492, 12.059], [8.569, 5.217, 10.636], [2.973, 2.084, 6.728], [9.454, 7.414, 9.366], [0.846, 8.879, 5.082], [10.198, 6.792, 11.887], [8.918, 4.305, 6.071], [4.426, 1.944, 12.093], [3.608, 0.32, 22.598], [10.228, 7.318, 21.135], [6.094, 2.069, 20.835], [1.858, 8.68, 15.747], [6.092, 5.568, 20.842], [4.268, 7.391, 18.83], [0.431, 7.41, 14.919], [5.39, 1.929, 15.237], [10.032, 3.59, 14.342], [10.029, 7.253, 19.038], [0.843, 9.066, 20.842], [7.029, 7.41, 18.941], [0.841, 5.569, 20.848], [5.362, 8.063, 14.426], [8.463, 9.949, 15.247], [2.315, 2.069, 22.227], [6.502, 9.165, 18.233], [8.857, 3.817, 22.603], [8.818, 2.074, 20.639], [3.513, 2.468, 13.332], [10.166, 0.386, 19.021], [3.57, 2.076, 20.643], [8.114, 10.234, 17.984], [10.228, 3.818, 21.132], [2.852, 2.211, 18.661], [8.222, 1.409, 13.5], [1.463, 3.419, 13.518], [8.79, 1.766, 18.385], [6.093, 9.067, 20.839], [1.18, 2.296, 17.576], [8.848, 7.781, 16.902], [3.569, 9.066, 20.646], [3.606, 3.818, 22.601], [8.815, 5.567, 20.646], [2.314, 5.567, 22.231], [3.218, 9.318, 18.567], [2.321, 0.388, 19.15], [10.057, 9.104, 18.058], [2.314, 9.067, 22.23], [0.691, 4.1, 17.531], [8.857, 0.321, 22.593], [8.855, 7.318, 22.605], [7.563, 9.067, 22.227], [7.343, 3.617, 15.424], [10.231, 0.319, 21.126], [6.416, 3.817, 22.652], [3.565, 5.567, 20.645], [7.565, 2.069, 22.223], [3.605, 7.317, 22.6], [4.981, 0.319, 21.128], [6.418, 0.32, 22.652], [1.165, 3.817, 22.658], [3.622, 5.484, 18.522], [7.563, 5.567, 22.23], [1.539, 8.417, 17.79], [5.765, 3.354, 16.876], [1.168, 0.319, 22.653], [1.165, 7.32, 22.662], [6.415, 7.319, 22.655], [4.452, 5.104, 16.504], [5.041, 10.366, 18.903], [7.075, 6.968, 14.816], [4.977, 3.818, 21.127], [8.817, 9.064, 20.644], [3.846, 2.213, 16.95], [4.691, 3.802, 18.895], [0.843, 2.07, 20.839], [4.978, 7.316, 21.129], [1.608, 1.985, 15.082], [3.423, 1.039, 15.219], [6.069, 9.045, 16.307], [2.089, 4.177, 18.979], [6.768, 0.469, 15.056], [9.719, 3.798, 18.894], [3.25, 9.988, 16.589], [0.174, 9.825, 16.193], [-0.004, 0.644, 14.309], [9.311, 2.252, 16.443], [6.904, 2.014, 17.76], [3.498, 7.282, 15.33], [4.763, 10.06, 14.378], [8.392, 5.968, 18.373], [8.96, 7.703, 14.789], [0.581, 1.668, 12.739], [2.494, 4.81, 14.564], [1.923, 10.067, 14.302]]}, "run_times": ["melt and quench of 2 cells with the learned potential PET-MAD, 64 runs (158 atoms): 2,570 to 5,644 s each on 4 vCPUs (AMD EPYC, Intel Xeon).", "r²SCAN relaxation, 128 runs (158 atoms): 248 to 4,506 s each on 16 vCPUs (AMD EPYC, Intel Xeon).", "HSE06 single point, 4 runs (158 atoms): 393 to 903 s each on 16 vCPUs (AMD EPYC, Intel Xeon)."]}